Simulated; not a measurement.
{"formula": "CaMg2BiP", "space_group": "P3m1", "property": "electronic permittivity and Born charges", "method": {"name": "HSE06 perturbation theory, with the ions held, on the structure from r²SCAN+rVV10", "program": "dft", "known_error": "In our tests of HSE06 on 19 crystals without moments, the electronic permittivity was typically 2% from the measured one, and at worst 35% too low."}, "notes": ["The indices and the reflectance, at normal incidence, hold well below the gap and above the vibrations, and the polarisability is by Clausius and Mossotti's relation. A single permittivity is a mean over directions, and the single index and the reflectance follow from the mean electronic permittivity. The principal indices are listed lowest first, and the birefringence is their spread.", "Tensors have x along a and y in the plane of a and b, and a Born tensor is that of the atom at its site's listed position, with a row for each direction of the field. An element's sites are numbered in the structure's order.", "The structure's stability wasn't tested in HSE06.", "The remaining notes are on the crystal's structure and ground state.", "Without spin–orbit coupling, the gap in r²SCAN+rVV10 of a compound of Pb, Bi or Po can be far wider than the real one, as it is in PbTe and Bi₂Te₃.", "With spin–orbit coupling a gap in r²SCAN+rVV10 is usually too narrow, so it needn't be nearer the real one than the gap without."], "caution": "Some of these results are doubtful; see the notes after them.", "values": {"electronic_permittivity": 8.83, "refractive_index": 2.97, "principal_refractive_indices": [2.958, 2.958, 3.001], "birefringence": 0.043, "reflectance_below_the_gap": 0.247, "electronic_polarisability_Å3_per_formula_unit": 21.9, "electronic_permittivity_tensor": [[8.75, 0, 0], [0, 8.75, 0], [0, 0, 9.0]], "born_charges_e": [{"site": "Ca", "mean": 2.41, "tensor": [[2.31, 0, 0], [0, 2.31, 0], [0, 0, 2.62]]}, {"site": "Mg1", "mean": 1.93, "tensor": [[1.84, 0, 0], [0, 1.84, 0], [0, 0, 2.13]]}, {"site": "Mg2", "mean": 1.6, "tensor": [[1.69, 0, 0], [0, 1.69, 0], [0, 0, 1.43]]}, {"site": "Bi", "mean": -2.67, "tensor": [[-2.64, 0, 0], [0, -2.64, 0], [0, 0, -2.73]]}, {"site": "P", "mean": -3.28, "tensor": [[-3.2, 0, 0], [0, -3.2, 0], [0, 0, -3.45]]}]}, "structure": {"cell": {"a": 4.475, "c": 7.311}, "sites": [["Ca", "1a", 0, 0, 0], ["Mg", "1b", "1/3", "2/3", 0.3309], ["Mg", "1c", "2/3", "1/3", 0.5899], ["Bi", "1b", "1/3", "2/3", 0.7403], ["P", "1c", "2/3", "1/3", 0.2336]], "relaxed_in": "r²SCAN+rVV10", "starting_structure": "a calculated one from the Open Quantum Materials Database"}, "ground_state": {"method": "r²SCAN+rVV10", "program": "dft", "energy_above_hull_meV_per_atom": 65, "magnetic_order": "none"}, "notes_on_the_results": {"notes": ["Where the gap without exact exchange is narrow or closed, as it is here, HSE06's electronic permittivity can be far off.", "Spin–orbit coupling more than halves the gap in r²SCAN+rVV10, so these values, which leave it out, may be far off."]}, "run_times": {"this_property": ["HSE06 single point (5 atoms, 75 k-points): 16 s on 16 vCPUs (Intel Xeon).", "HSE06 DFPT permittivity and Born charges with their ground state (5 atoms, 75 k-points, 600-point k-mesh for the field's response in a reduced basis, 1,152-point k-mesh for the sum of the electric susceptibility, 18-point k-mesh for the exact exchange in that response): 4.8 min on 32 vCPUs (Intel Xeon).", "Together these used 2.6 vCPU-hours."]}}